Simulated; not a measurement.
{"formula": "CsCdGaF6", "space_group": "Imma", "property": "electric field gradients and quadrupole couplings", "method": {"name": "r²SCAN", "program": "dft", "known_error": "In our tests on 74 crystals, 83 quadrupole couplings of various elements lay typically 10% from the measured ones, and within 25% four times in five, though small ones can be far off."}, "notes": ["The gradients are for atoms at rest. Vzz is the tensor's principal value of largest size. A coupling is the size of eQVzz/h, for the isotope's tabulated quadrupole moment Q (Stone, IAEA, INDC(NDS)-0833, 2021). A site's number counts its element's sites in the structure's order.", "The remaining notes are on the crystal's structure and ground state.", "The gap of a halide in r²SCAN is typically 25 to 35% too narrow, by our tests."], "structure": {"cell": {"a": 7.57, "b": 7.656, "c": 10.406}, "sites": [["Cs", "4e", 0, 0.25, 0.606], ["Cd", "4a", 0, 0, 0], ["Ga", "4c", 0.25, 0.25, 0.25], ["F", "4e", 0, 0.25, 0.2719], ["F", "4e", 0, 0.25, 0.9005], ["F", "16j", 0.2336, 0.0769, 0.1231]], "relaxed_in": "r²SCAN", "starting_structure": "a calculated one from the Alexandria database"}, "values": {"sites": {"Cs": {"Vzz_1e21_V_per_m2": -0.97, "asymmetry": 0.51, "isotope": "133Cs", "quadrupole_coupling_size_MHz": 0.08, "highest_NQR_line_MHz": 0.017}, "Cd": {"Vzz_1e21_V_per_m2": 8.02, "asymmetry": 0.75}, "Ga": {"Vzz_1e21_V_per_m2": 4.71, "asymmetry": 0.03, "Vzz_axis": "towards a neighbouring F", "isotope": "69Ga", "quadrupole_coupling_size_MHz": 19.5, "highest_NQR_line_MHz": 9.75}, "F1": {"Vzz_1e21_V_per_m2": 13.4, "asymmetry": 0.09}, "F2": {"Vzz_1e21_V_per_m2": 6.39, "asymmetry": 0.76}, "F3": {"Vzz_1e21_V_per_m2": 9.14, "asymmetry": 0.46}}}, "ground_state": {"method": "r²SCAN", "program": "dft", "energy_above_hull_meV_per_atom": 0, "magnetic_order": "none"}, "notes_on_the_results": {"notes": ["Among the atoms of Ga, Vzz lies along 2 different directions.", "By Löwdin's projections, Ga's p orbital along the axis of Vzz holds 0.37 electrons, and the two across it 0.38 each on average. These counts move charge from anions to cations, so they compare only between sites with like neighbours, and to about 0.03 electron. In our tests an imbalance of under 0.2 electron followed the gradient poorly."]}, "run_times": {"this_property": ["r²SCAN single point with electric field gradients (18 atoms, 5×5×5 k-mesh): 22 s on 4 vCPUs (Intel Xeon).", "r²SCAN single point (18 atoms, 5×5×5 k-mesh): 32 s on 4 vCPUs (Intel Xeon).", "Together these used 3.6 vCPU-minutes."]}}